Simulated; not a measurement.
{"formula": "CaPt5Sn2", "space_group": "Immm", "property": "Mössbauer parameters", "of": {"nucleus": "119Sn"}, "method": {"name": "r²SCAN", "program": "dft", "known_error": "In our tests its isomer shifts missed 27 measured ones by 0.12 mm/s on average, and its splittings were typically a quarter off, and too large for tin(II)."}, "notes": ["The parameters are for atoms at rest. Velocities are for the γ ray of 23.87 keV. The splitting has the sign of eQVzz, for the excited level's tabulated quadrupole moment Q of −132 mb (Stone, IAEA, INDC(NDS)-0833, 2021).", "The isomer shift is against CaSnO₃ or SnO₂, from the density at the nucleus by a straight line that is fitted to the measured shifts of 27 sites. How well it ranks similar crystals hasn't been tested.", "Spin–orbit coupling is left out, which can move the gradients at and beside Pt and Sn. In our tests it moved some heavy elements' by next to nothing, and Bi's in Bi₂Se₃ by over half."], "values": {"sites": {"Sn": {"isomer_shift_mm_per_s": 1.53, "quadrupole_splitting_mm_per_s": -1.15, "Vzz_1e21_V_per_m2": 13.2, "asymmetry": 0.59, "Vzz_axis": "along a"}}}, "structure": {"cell": {"a": 3.919, "b": 7.394, "c": 10.657}, "sites": [["Ca", "2a", 0, 0, 0], ["Pt", "2d", 0.5, 0, 0.5], ["Pt", "8l", 0, 0.1964, 0.3688], ["Sn", "4j", 0.5, 0, 0.2493]], "relaxed_in": "r²SCAN", "starting_structure": "a guess, made by putting other elements into a known structure and scaling its cell"}, "ground_state": {"method": "r²SCAN", "program": "dft", "energy_above_hull_meV_per_atom": 161, "magnetic_order": "none"}, "notes_on_the_results": {"notes": ["By Löwdin's projections, Sn's valence shell holds 1.42 s and 2.79 p electrons, of which the p orbital along the axis of Vzz holds 0.85 electrons, and the two across it 0.97 each on average. These counts move charge from anions to cations, so they compare only between sites with like neighbours, and to about 0.03 electron. In our tests an imbalance of under 0.2 electron followed the gradient poorly. In a few test crystals an s electron was worth about +3.6 mm/s of shift, and a p electron −0.4."]}, "run_times": {"this_property": ["r²SCAN single point with electric field gradients, 2 runs (8 atoms): 12 s (1,296 k-points) and 24 s (3,072 k-points) on 16 vCPUs (AMD EPYC).", "r²SCAN single point (8 atoms, 640 k-points): 34 s on 4 vCPUs (AMD EPYC).", "Together these used 12 vCPU-minutes."]}}